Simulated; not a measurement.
{"formula": "BaBiSbO6", "space_group": "P-31c", "property": "point defect", "of": {"defect": "Sn on Bi's site"}, "method": {"name": "HSE06 supercell at one k-point, with the atoms held where r²SCAN left them after a search in PBEsol, and corrected for its size", "program": "VASP 6.6.1, with our DFT code for the band gap and the permittivities, and pydefect 0.10.1 for the correction", "known_error": "Only two deep acceptors' levels were checked, which were 0.06 and 0.13 eV deeper than measured; it binds localised holes less deeply than our study in r²SCAN, by up to 2 eV in the widest gaps."}, "notes": ["Charges from +1 to −1 were calculated, in a supercell of 54 atoms whose images lie 9.5 Å apart. There, at one mean-value k-point, away from Γ, VASP relaxed eleven defect structures with PBEsol, and then, with r²SCAN, the best at each charge that the defect held. A relaxation stops, often at its first step in the second functional, once it is predicted to gain under 4 meV more in the first or 8 meV in the second, and that gain is counted. One that runs out of steps may have up to 50 meV left. The size correction (after Kumagai and Oba) uses a static permittivity of 8.1 to 11.6 by axis.", "Only the nearest neighbours are listed, so longer bonds may be left out.", "In such a compound of Bi, HSE06's gap may be too wide as well as too narrow, and the levels' depths err with it.", "The remaining notes are on the crystal's structure and ground state.", "The gap in r²SCAN is typically 20 to 30% too narrow, by our tests."], "caution": "Some of these results are doubtful; see the notes after them.", "values": {"host_band_gap_eV": 3.36, "stable_charges": [0, -1], "further_charges_may_be_stable": true, "transition_levels": [{"charges": "0/-1", "above_valence_band_eV": 1.24, "below_conduction_band_eV": 2.12}]}, "structure": {"cell": {"a": 5.469, "c": 11.574}, "sites": [["Ba", "2b", 0, 0, 0], ["Bi", "2c", "1/3", "2/3", 0.25], ["Sb", "2d", "2/3", "1/3", 0.25], ["O", "12i", 0.0149, 0.39, 0.6507]], "relaxed_in": "r²SCAN", "starting_structure": "a calculated one from the Alexandria database"}, "ground_state": {"method": "r²SCAN", "program": "our DFT code", "energy_above_hull_meV_per_atom": 3, "magnetic_order": "none"}, "notes_on_the_results": {"notes": ["VASP then ran HSE06 on three of the defect's structures and on the perfect cell, with the atoms held. Those are the states that were stable in r²SCAN or might become so, and the hybrid hasn't tested any other charge. The valence-band top is the perfect cell's highest level, moved by r²SCAN's step from its k-point to the true top, and the gap of 3.4 eV is HSE06's by our DFT code. These values leave out spin–orbit coupling, which widens the ground state's gap by 0.03 eV.", "As the Fermi level rises through the gap, the defect's charge goes from 0 to −1. (0/−1) lies 1.24 eV above the valence-band top and 2.12 eV below the conduction-band bottom. No positive state was found to be stable in the gap (but no starting structure put a second hole into the first one's distortion).", "Counting from the valence-band top, the study from r²SCAN's energies, in the same gap, has (0/−1) at 1.72 eV. That study's energy at a charge of 0 isn't plain r²SCAN's, whose self-interaction tends to spread a carrier. The trapped hole's energy is taken from its orbital, as calculated in the same structure without that carrier.", "At a charge of −1, it has 6 O at 2.08 Å, where Bi had 6 O at 2.11 Å. At a charge of 0, with one unpaired electron and 89% of the atoms' spin on two O, it has 6 O at 2.04 to 2.10 Å, where Bi had 6 O at 2.11 Å.", "With self-interaction taken out, the study in r²SCAN traps a hole 1.72 eV from the valence-band top, at a charge of 0. Methods can differ by half an eV or more on such a carrier, even on one structure.", "At a charge of +1, r²SCAN's own state would be stable. It is left out, since this method can't put a further hole's energy on the same footing as the trapped first one's, so the defect may well turn positive."]}, "run_times": {"this_property": ["Our DFT code, r²SCAN single point (18 atoms, 48 k-points): 9 s on 4 vCPUs (AMD EPYC).", "Our DFT code, HSE06 single point with band energies (18 atoms, 48 k-points, bands at 1 k-point): 61 s on 16 vCPUs (AMD EPYC).", "Our DFT code, r²SCAN single point with band energies (18 atoms, 75 k-points, bands at 4 k-points): 12 s on 4 vCPUs (AMD EPYC).", "Our DFT code, r²SCAN DFPT Γ-point phonons, permittivity and Born charges with their ground state (18 atoms, 75 k-points, further k-points of its own for the field's response): 55 s on 16 vCPUs (AMD EPYC).", "pydefect, finite-size charge corrections, 19 runs: 2 to 3 s each on 4 vCPUs, summing to 40 s.", "Its runs, timed or not, include those on the perfect crystal, and the semilocal search for the defect's structures."]}}